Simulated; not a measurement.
{"formula": "Mg4WRh5", "space_group": "P4/mmm", "property": "electric field gradients and quadrupole couplings", "method": {"name": "r²SCAN", "program": "dft", "known_error": "In our tests on 74 crystals, 83 quadrupole couplings of various elements lay typically 10% from the measured ones, and within 25% four times in five, though small ones can be far off."}, "notes": ["The gradients are for atoms at rest. Vzz is the tensor's principal value of largest size. A coupling is the size of eQVzz/h, for the isotope's tabulated quadrupole moment Q (Stone, IAEA, INDC(NDS)-0833, 2021). A site's number counts its element's sites in the structure's order.", "Spin–orbit coupling is left out, which can move the gradients at and beside W. In our tests it moved some heavy elements' by next to nothing, and Bi's in Bi₂Se₃ by over half.", "We haven't compared a gradient at W with measurement, so the known error doesn't cover it."], "caution": "Some of these results are doubtful; see the notes after them.", "values": {"sites": {"Mg1": {"Vzz_1e21_V_per_m2": 0.07, "asymmetry": 0.0, "Vzz_axis": "along c", "isotope": "25Mg", "quadrupole_coupling_size_MHz": 0.314, "highest_NQR_line_MHz": 0.094}, "Mg2": {"Vzz_1e21_V_per_m2": -0.03}, "W": {"Vzz_1e21_V_per_m2": 9.05, "asymmetry": 0.0}, "Rh1": {"Vzz_1e21_V_per_m2": 1.93, "asymmetry": 0.0}, "Rh2": {"Vzz_1e21_V_per_m2": -1.1, "asymmetry": 0.0}, "Rh3": {"Vzz_1e21_V_per_m2": 3.09, "asymmetry": 0.0}}}, "structure": {"cell": {"a": 3.032, "c": 15.956}, "sites": [["Mg", "2g", 0, 0, 0.2076], ["Mg", "2g", 0, 0, 0.4022], ["W", "1a", 0, 0, 0], ["Rh", "1d", 0.5, 0.5, 0.5], ["Rh", "2h", 0.5, 0.5, 0.1008], ["Rh", "2h", 0.5, 0.5, 0.3033]], "relaxed_in": "r²SCAN", "starting_structure": "a calculated one from the Alexandria database"}, "ground_state": {"method": "r²SCAN", "program": "dft", "energy_above_hull_meV_per_atom": 102, "magnetic_order": "none"}, "notes_on_the_results": {"notes": ["At Mg2, a coarser mesh of k-points changes the gradient by 19%.", "At W, Rh1, Rh2 and Rh3, a coarser mesh of k-points may change the gradient by up to a quarter, or by 0.04 × 10²¹ V/m² where it is small.", "At Mg2 the asymmetry comes out as 0.00, with Vzz along c, and 25Mg's coupling and highest NQR line as 0.134 and 0.04 MHz. Only Vzz is given as a value, and it shows only that the gradient is near zero, since in a metal so small a one may be mostly the k-mesh's noise."]}, "run_times": {"this_property": ["r²SCAN single point with electric field gradients, 2 runs (10 atoms): 11 s (2,700 k-points) and 15 s (1,350 k-points) on 16 vCPUs."]}}